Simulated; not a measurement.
{"formula": "YSbO4", "space_group": "P-1", "property": "Bader charges", "method": {"name": "r²SCAN, with Bader's analysis of the density", "program": "our DFT code", "known_error": "In our tests on over 100 crystals, our DFT code's and VASP's mean charges of an element differed by 0.01 e in the median, and by about 0.3 e at most, in perchlorates, where our DFT code's match a calculation with all the electrons."}, "notes": ["Sites are numbered by element in the order of the structure's list, and are given only where an element's atoms differ by 0.05 e or more.", "A Bader charge is not an oxidation state: in a salt it's usually smaller, and in an alloy it also counts how the atoms share the space.", "Our own script averages the atoms' charges, and gives any maximum of the density on a bond between two like atoms of a non-metal or metalloid to those atoms.", "The values leave out spin–orbit coupling.", "The remaining notes are on the crystal's structure and ground state.", "The gap in r²SCAN is typically 20 to 30% too narrow, by our tests."], "structure": {"cell": {"a": 5.35, "b": 7.482, "c": 7.589, "alpha": 81.04, "beta": 88.25, "gamma": 89.72}, "sites": [["Y", "2i", 0.2149, 0.3926, 0.3435], ["Y", "2i", 0.2655, 0.8885, 0.3651], ["Sb", "2i", 0.2379, 0.3047, 0.8364], ["Sb", "2i", 0.2749, 0.8072, 0.8364], ["O", "2i", 0.0078, 0.8807, 0.6703], ["O", "2i", 0.0382, 0.3261, 0.6152], ["O", "2i", 0.0876, 0.8082, 0.0641], ["O", "2i", 0.1304, 0.5605, 0.8316], ["O", "2i", 0.3862, 0.0596, 0.8284], ["O", "2i", 0.4028, 0.3044, 0.0668], ["O", "2i", 0.4722, 0.6225, 0.3153], ["O", "2i", 0.4901, 0.8241, 0.613]], "relaxed_in": "r²SCAN", "starting_structure": "a calculated one from the Materials Project"}, "values": {"mean_charges_e": {"Y": 2.29, "Sb": 3.1, "O": -1.35}, "charges_of_unlike_sites_e": {"O1": -1.38, "O2": -1.38, "O3": -1.29, "O4": -1.33, "O5": -1.33, "O6": -1.31, "O7": -1.37, "O8": -1.38}, "mean_basin_volumes_Å3": {"Y": 12.4, "Sb": 9.0, "O": 13.4}}, "ground_state": {"method": "r²SCAN", "program": "our DFT code", "energy_above_hull_meV_per_atom": 0, "magnetic_order": "none"}, "run_times": {"this_property": ["Our DFT code, r²SCAN single point with Bader charges (24 atoms, 128 k-points): 21 s on 16 vCPUs (AMD EPYC)."]}}